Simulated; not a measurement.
{"formula": "Ba10YBi9O30", "space_group": "P-1", "property": "spin–orbit splittings at the band edges", "method": {"name": "r²SCAN with spin–orbit coupling", "program": "dft", "known_error": "In our tests on 11 semiconductors with no atom heavier than tellurium, r²SCAN's split-off energies were typically 5% under the measured ones (in Carrier and Wei, arXiv:cond-mat/0403409), while its gaps are usually too narrow, and its spin splittings have had only one test against measurement (Sakano et al., arXiv:1205.3005)."}, "notes": ["The bands, and so the gap, were made self-consistent with spin–orbit coupling, with no atom moved.", "The crystal has an inversion, which with time reversal keeps every level twofold, so no band's spins are split.", "But for a few atoms, the crystal's cell is nearly 5 copies of a smaller one. The smaller cell's bands and phonon branches are folded into this one's zone, so a gap may be direct, or a state or mode lie at Γ, only by that folding.", "Coordinates of k are in the reciprocal axes of the conventional cell."], "caution": "Some of these results are doubtful; see the notes after them.", "values": {"r²SCAN_gap_without_the_coupling_eV": 0.7, "r²SCAN_gap_with_the_coupling_eV": 0.62, "valence_top_at": "near k = (0.01, 0.25, 0.17)", "conduction_bottom_at": "zone-boundary point k = (0.5, 0.5, 0)", "valence_spin_splitting_meV": 0, "valence_spin_splitting_coefficient_α_eV_Å": 0, "conduction_spin_splitting_meV": 0, "conduction_spin_splitting_coefficient_α_eV_Å": 0}, "structure": {"cell": {"a": 8.71, "b": 10.611, "c": 10.623, "alpha": 80.24, "beta": 66.13, "gamma": 66.17}, "sites": [["Ba", "2i", 0.0464, 0.301, 0.1007], ["Ba", "2i", 0.156, 0.8988, 0.2963], ["Ba", "2i", 0.2449, 0.5018, 0.5019], ["Ba", "2i", 0.3521, 0.0993, 0.6995], ["Ba", "2i", 0.4435, 0.7047, 0.9019], ["Y", "1a", 0, 0, 0], ["Bi", "1d", 0.5, 0, 0], ["Bi", "2i", 0.0998, 0.6023, 0.1987], ["Bi", "2i", 0.2, 0.2003, 0.3996], ["Bi", "2i", 0.2979, 0.8016, 0.6024], ["Bi", "2i", 0.4009, 0.4004, 0.7994], ["O", "2i", 0.0004, 0.8079, 0.1284], ["O", "2i", 0.036, 0.3327, 0.5931], ["O", "2i", 0.0679, 0.7672, 0.6165], ["O", "2i", 0.1323, 0.4287, 0.7868], ["O", "2i", 0.1615, 0.8702, 0.8094], ["O", "2i", 0.1941, 0.0059, 0.532], ["O", "2i", 0.2039, 0.3955, 0.2683], ["O", "2i", 0.2346, 0.535, 0.9918], ["O", "2i", 0.2634, 0.9742, 0.012], ["O", "2i", 0.3313, 0.6326, 0.1864], ["O", "2i", 0.3655, 0.0662, 0.207], ["O", "2i", 0.4008, 0.2058, 0.9318], ["O", "2i", 0.404, 0.5959, 0.67], ["O", "2i", 0.4344, 0.7337, 0.394], ["O", "2i", 0.4697, 0.1671, 0.4128]], "relaxed_in": "r²SCAN", "starting_structure": "a guess, made by putting other elements into another crystal's structure, and relaxing or resizing it with learned potentials"}, "ground_state": {"method": "r²SCAN", "program": "dft", "energy_above_hull_meV_per_atom": 0, "magnetic_order": "none"}, "notes_on_the_results": {"notes": ["In so narrow a gap the coupling may have inverted the bands, which this calculation doesn't check.", "Without the coupling, neither edge is a threefold level that lies clear of the other bands, so no split-off energy is given.", "The remaining notes are on the crystal's structure and ground state.", "At its size, the gap in r²SCAN is typically 20 to 40% too narrow, by our tests, and can be under half the real one."]}, "run_times": {"this_property": ["r²SCAN+SOC single point with band energies (50 atoms, 3×3×3 k-mesh, with a search for the band edges over many further k-points): 2.6 min on 16 vCPUs (AMD EPYC)."]}}